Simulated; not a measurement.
{"formula": "SrMn2(P2O7)2", "space_group": "P-1", "property": "electronic permittivity and Born charges", "method": {"name": "HSE06 perturbation theory, with the ions held, on the structure from r²SCAN+U (U = 1.7 eV on Mn), in its magnetic order", "program": "dft", "known_error": "In our tests of HSE06 on 15 magnetic insulators, beside four in which it gave no value or didn't finish, the electronic permittivity was typically 6% from the measured one, and no crystal's mean error was much over 10%, except in two compounds of Eu, whose values were 20 and 51% too high."}, "notes": ["The indices and the reflectance, at normal incidence, hold well below the gap and above the vibrations, and the polarisability is by Clausius and Mossotti's relation. A single permittivity is a mean over directions, and the single index and the reflectance follow from the mean electronic permittivity. The principal indices are listed lowest first, and the birefringence is their spread.", "Tensors have x along a and y in the plane of a and b, and a Born tensor is that of the atom at its site's listed position, with a row for each direction of the field. An element's sites are numbered in the structure's order.", "The structure's stability wasn't tested in HSE06.", "The remaining notes are on the crystal's structure and ground state.", "In our tests on oxides, the gap in r²SCAN with a U missed measured ones by 0.5 eV on average, and was about as often too wide as too narrow.", "r²SCAN+U can choose the wrong magnetic order, or give one to a crystal that really has none."], "structure": {"cell": {"a": 4.778, "b": 7.193, "c": 7.953, "alpha": 87.02, "beta": 85.25, "gamma": 71.02}, "sites": [["Sr", "1a", 0, 0, 0], ["Mn", "1b", 0, 0, 0.5], ["Mn", "1e", 0.5, 0.5, 0], ["P", "2i", 0.0284, 0.3776, 0.2411], ["P", "2i", 0.3933, 0.2249, 0.7043], ["O", "2i", 0.0975, 0.1877, 0.342], ["O", "2i", 0.1164, 0.6459, 0.9194], ["O", "2i", 0.1874, 0.1026, 0.7122], ["O", "2i", 0.2007, 0.4503, 0.6556], ["O", "2i", 0.3114, 0.4281, 0.1991], ["O", "2i", 0.3731, 0.8162, 0.4424], ["O", "2i", 0.4883, 0.7757, 0.1228]], "relaxed_in": "r²SCAN+U (U = 1.7 eV on Mn)", "starting_structure": "a guess, made by putting other elements into another crystal's structure, and relaxing or resizing it with learned potentials"}, "values": {"electronic_permittivity": 2.99, "refractive_index": 1.73, "principal_refractive_indices": [1.674, 1.723, 1.787], "birefringence": 0.112, "reflectance_below_the_gap": 0.071, "electronic_polarisability_Å3_per_formula_unit": 24.5, "electronic_permittivity_tensor": [[3.08, -0.04, -0.17], [-0.04, 2.94, -0.05], [-0.17, -0.05, 2.95]], "born_charges_e": [{"site": "Sr", "mean": 2.55, "tensor": [[2.25, -0.12, -0.25], [0.01, 2.83, -0.13], [0.04, -0.22, 2.57]]}, {"site": "Mn1", "mean": 3.76, "tensor": [[3.71, -0.35, -0.18], [-0.08, 3.86, -0.17], [-0.98, -0.04, 3.72]]}, {"site": "Mn2", "mean": 3.38, "tensor": [[4.11, 0.03, -0.77], [0.04, 2.7, -0.14], [0.1, 0.03, 3.35]]}, {"site": "P1", "mean": 4.18, "tensor": [[4.39, 0.36, 0.24], [-0.18, 4.3, -0.26], [-0.53, -0.7, 3.86]]}, {"site": "P2", "mean": 3.84, "tensor": [[4.06, -0.13, -0.45], [-0.26, 3.77, 0.71], [-0.16, 0.61, 3.69]]}, {"site": "O1", "mean": -1.92, "tensor": [[-1.16, -0.47, 0.17], [-0.29, -2.56, 1.11], [0.29, 1.34, -2.05]]}, {"site": "O2", "mean": -1.85, "tensor": [[-2.17, 0.21, -0.96], [0.25, -1.54, 0.03], [-0.78, 0.04, -1.83]]}, {"site": "O3", "mean": -1.76, "tensor": [[-2.19, -0.66, -0.05], [-0.7, -1.47, -0.14], [-0.12, -0.16, -1.62]]}, {"site": "O4", "mean": -1.85, "tensor": [[-1.34, 0.78, 0.1], [0.79, -3.0, -0.31], [0.23, -0.47, -1.21]]}, {"site": "O5", "mean": -1.88, "tensor": [[-2.79, -0.54, 1.0], [-0.45, -1.12, 0.3], [1.12, 0.36, -1.72]]}, {"site": "O6", "mean": -1.85, "tensor": [[-2.22, 0.73, 1.03], [0.92, -1.48, -0.84], [0.97, -0.58, -1.87]]}, {"site": "O7", "mean": -1.76, "tensor": [[-1.62, -0.06, -0.48], [-0.06, -1.6, -0.37], [-0.61, -0.31, -2.07]]}]}, "ground_state": {"method": "r²SCAN+U", "program": "dft", "energy_above_hull_meV_per_atom": 0, "magnetic_order": "antiferromagnetic"}, "run_times": {"this_property": ["HSE06 single point (42 atoms, 12 k-points, spin-polarised): 14 min on 16 vCPUs (AMD EPYC).", "HSE06 DFPT permittivity and Born charges with their ground state (42 atoms, 12 k-points, further k-points of its own for the field's response, spin-polarised): 11 min on 32 vCPUs (AMD EPYC).", "Together these used 9.4 vCPU-hours."]}}